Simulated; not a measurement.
{"formula": "Mg3InGaO6", "space_group": "R3m", "property": "Pockels effect", "method": {"name": "r²SCAN perturbation theory for χ⁽²⁾, the Raman tensors, the Born charges and the vibrations at Γ, in a clamped cell at 0 K and at low optical frequency", "program": "The DFT code, with our own scripts for combining those by Veithen, Gonze and Ghosez's formula", "known_error": "In our tests on ten bulk crystals with gaps over 1.5 eV in r²SCAN, a main entry was typically 16% from the measured one and 0.6 to 1.3 times it, but three or four times off against films of AlN and GaN, and other entries were rougher."}, "notes": ["r is in Voigt's notation, with x along a and z along c. Symmetry gives the entries that aren't listed, and all change sign in the inverted crystal.", "Each largest value is over all polarisations of the light and directions of the field. The field's sense, which isn't given, is the one that makes r positive, and its parts' signs follow that.", "A field E changes the refractive index n by −n³rE/2.", "The remaining notes are on the crystal's structure and ground state.", "The gap in r²SCAN is typically 20 to 30% too narrow, by our tests."], "structure": {"cell": {"a": 3.319, "c": 40.596}, "sites": [["Mg", "3a", 0, 0, 0], ["Mg", "3a", 0, 0, 0.1208], ["Mg", "3a", 0, 0, 0.5169], ["In", "3a", 0, 0, 0.2584], ["Ga", "3a", 0, 0, 0.3941], ["O", "3a", 0, 0, 0.0612], ["O", "3a", 0, 0, 0.1692], ["O", "3a", 0, 0, 0.3467], ["O", "3a", 0, 0, 0.4418], ["O", "3a", 0, 0, 0.5654], ["O", "3a", 0, 0, 0.9519]], "relaxed_in": "r²SCAN", "starting_structure": "a calculated one, made by putting other elements into a structure from the Materials Project or the Crystallography Open Database and relaxing it with the learned potential PET-OMat"}, "values": {"largest_r_pm_per_V": 1.48, "largest_n3r_pm_per_V": 8.46, "largest_n3r_over_the_permittivity_along_the_field_pm_per_V": 0.91, "of_the_largest_r": {"light_polarised": "along c", "field": "along c", "electrons_part_pm_per_V": 0.26, "ions_part_pm_per_V": 1.22, "clamped_permittivity_along_the_field": 9.31, "vibrations_that_give_most": [{"frequency_cm-1": 126, "part_pm_per_V": 0.58, "kinetic_energy": "40% on In, 28% on Ga and 27% on O"}, {"frequency_cm-1": 403, "part_pm_per_V": 0.48, "kinetic_energy": "46% on O, 33% on Ga and 21% on Mg"}, {"frequency_cm-1": 539, "part_pm_per_V": 0.22, "kinetic_energy": "80% on O and 19% on Mg"}]}, "r_pm_per_V": {"r33": 1.48, "r22": 0.17, "r51": -0.13, "r13": 0.1}, "electrons_parts_pm_per_V": {"r33": 0.26, "r22": 0.07, "r51": -0.03, "r13": -0.03}, "ions_parts_pm_per_V": {"r33": 1.22, "r22": 0.1, "r51": -0.1, "r13": 0.13}, "refractive_indices_for_light_polarised": {"across c": 1.842, "along c": 1.789}}, "ground_state": {"method": "r²SCAN", "program": "dft", "energy_above_hull_meV_per_atom": 52, "magnetic_order": "none"}, "notes_on_the_results": {"notes": ["The electrons' response keeps r²SCAN's own gap, which is about 2.8 eV on its k-mesh, though a mesh can miss the band edges. The cell is clamped, as above its acoustic resonances, so the part that a piezoelectric strain adds is left out.", "The product n³r is largest for about the same light and field as r.", "The ratio of n³r to the clamped permittivity along the field is largest for about the same light and field as r."]}, "run_times": {"this_property": ["r²SCAN DFPT Raman tensors and χ⁽²⁾ with their ground state (11 atoms, 100 k-points, further k-points of its own for the field's response): 49 s on 16 vCPUs (AMD EPYC).", "r²SCAN DFPT Γ-point phonons, permittivity and Born charges with their ground state (11 atoms, 128 k-points, further k-points of its own for the field's response): 50 s on 4 vCPUs (AMD EPYC 9R45).", "Together these used 16 vCPU-minutes."]}}